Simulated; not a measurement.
{"formula": "Y2AuZn2", "space_group": "C2/m", "property": "Mössbauer parameters", "of": {"nucleus": "197Au"}, "method": {"name": "r²SCAN", "program": "dft", "known_error": "Those of linear gold(I) were 11 to 38% too small, and those of square-planar gold(III) up to 1.9 mm/s off, most of all where the measured one is near zero."}, "notes": ["Spin–orbit coupling is left out, which can move the gradients at and beside Au. In our tests it moved some heavy elements' by next to nothing, and Bi's in Bi₂Se₃ by over half.", "The line was fitted to shifts from −1.47 to +2.45 mm/s, so one outside that range may be further off."], "values": {"sites": {"Au": {"isomer_shift_mm_per_s": null, "quadrupole_splitting_mm_per_s": 2.82, "Vzz_1e21_V_per_m2": 26.0, "asymmetry": 0.36, "Vzz_axis": "at 89° to its shortest bond (to Zn)"}}}, "structure": {"cell": {"a": 10.292, "b": 4.45, "c": 10.539, "beta": 115.43}, "sites": [["Y", "4i", 0.0229, 0, 0.3383], ["Y", "4i", 0.1942, 0, 0.1115], ["Au", "4i", 0.2714, 0, 0.6644], ["Zn", "4i", 0.364, 0, 0.4389], ["Zn", "4i", 0.4816, 0, 0.1104]], "relaxed_in": "r²SCAN", "starting_structure": "a calculated one from the Alexandria database"}, "ground_state": {"method": "r²SCAN", "program": "dft", "energy_above_hull_meV_per_atom": 83, "magnetic_order": "none"}, "notes_on_the_results": {"notes": ["The parameters are for atoms at rest. Velocities are for the γ ray of 77.3 keV. The splitting has the sign of eQVzz, for the ground level's tabulated quadrupole moment Q of +547 mb (Stone, IAEA, INDC(NDS)-0833, 2021).", "At Au the isomer shift comes out as +5.30 mm/s.", "By Löwdin's projections in the DFT code, Au's d orbitals hold 9.63 electrons, and dxy + dx²−y² − (dxz + dyz)/2 − dz² is −0.01, with z along the axis of Vzz. These counts move charge from anions to cations, so they compare only between sites with like neighbours, and to about 0.03 electron. A positive imbalance makes Vzz more positive, but uneven p orbitals, which aren't counted, often outweigh it.", "The isomer shift is against a source in Pt, from the density at the nucleus by a straight line that is fitted to the measured shifts of 12 sites. It misses those by nearly a fifth of their range, so the shift isn't given as a value."]}, "run_times": {"this_property": ["r²SCAN single point with electric field gradients (10 atoms, 1,920 k-points): 36 s on 16 vCPUs (Intel Xeon).", "r²SCAN single point with electric field gradients on a coarser k-mesh as a check (10 atoms, 960 k-points): 66 s on 4 vCPUs (Intel Xeon).", "r²SCAN single point (10 atoms, 480 k-points): 16 s on 16 vCPUs (AMD EPYC).", "Together these used 18 vCPU-minutes."]}}